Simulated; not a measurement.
{"formula": "RbHgCrF6", "space_group": "P312", "property": "effective masses", "method": {"name": "r²SCAN+U without spin–orbit coupling or phonons, as the bare bands' conductivity masses, averaged over each edge's carriers at 300 K", "program": "The DFT code and BoltzTraP2 26.3.1"}, "notes": ["A carrier's mass is the harmonic mean over directions.", "The distance to the next band is the least at one k-point, among the states within 0.1 eV of the edge.", "The masses are averaged over magnetic domains.", "The moments are held in their order, which a real crystal may have lost at 300 K. Another order, even of nearly the same energy, can halve or double a heavy mass.", "Values are capped at 50 mₑ. A heavier mass is only rough, and the interpolation's noise can make it far too light.", "These masses can depend strongly on the U, and with the same U two codes differed by a quarter in one of our tests. Real carriers in such a crystal may hop as small polarons, which are left out.", "The remaining notes are on the crystal's structure and ground state.", "In our tests on five chlorides and bromides, the gap in r²SCAN with a U was up to 1.5 eV too narrow. We have tested no fluoride, whose gap may be several eV too narrow.", "r²SCAN+U can choose the wrong magnetic order, or give one to a crystal that really has none."], "caution": "Some of these results are doubtful; see the notes after them.", "values": {"electron_mass_mₑ": 1.0, "electron_masses_by_direction_mₑ": {"in the ab plane": 0.91, "along c": 1.4}, "electron_density_of_states_mass_mₑ": 1.0, "effective_density_of_conduction_states_at_300_K_per_cm3": 2.5e+19, "distance_to_the_next_conduction_band_of_its_spin_eV": 0.53, "hole_mass_mₑ": "over 50", "hole_masses_by_direction_mₑ": {"in the ab plane": "over 50", "along c": "over 50"}, "hole_density_of_states_mass_mₑ": 24, "effective_density_of_valence_states_at_300_K_per_cm3": 3e+21, "distance_to_the_next_valence_band_of_its_spin_eV": 0.03}, "structure": {"cell": {"a": 5.743, "c": 5.788}, "sites": [["Rb", "1a", 0, 0, 0], ["Hg", "1d", "1/3", "2/3", 0.5], ["Cr", "1f", "2/3", "1/3", 0.5], ["F", "6l", 0.3984, 0.0508, 0.313]], "relaxed_in": "r²SCAN+U (U = 1 eV on Cr)", "starting_structure": "a calculated one from the Alexandria database"}, "ground_state": {"method": "r²SCAN+U", "program": "dft", "energy_above_hull_meV_per_atom": 23, "magnetic_order": "antiferromagnetic"}, "notes_on_the_results": {"notes": ["Holes: 53 mₑ in the ab plane and 610 along c, with a harmonic mean of 77. Their density-of-states mass, with all bands and valleys, is 24.4 mₑ. At the edge's own wavevector, the next band of its spin lies 0.09 eV lower. Among the states within 0.1 eV of the edge, that vertical distance falls to about 0.03 eV.", "The magnetic cell is twice as large as the crystal's primitive cell. That folds the bands, so the next band can be the same one, brought from another wavevector."], "on_the_method": {"known_error": "We have no test on magnets or on bands as narrow as its holes', whose masses depend strongly on the functional and the U, and whose real carriers often hop as small polarons."}}, "run_times": {"this_property": ["r²SCAN+U single point with band energies, 6 runs (18 atoms, 162 k-points, spin-polarised): from 31 s (bands at 1 k-point) to 2.2 min (bands at 162 k-points) on 16 vCPUs, summing to 8.4 min.", "BoltzTraP2, band interpolation and Boltzmann transport (18 atoms, 10 bands, 387 irreducible k-points): 8 s on 4 vCPUs (AMD EPYC).", "Together these used 2.2 vCPU-hours."]}}